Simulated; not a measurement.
{"material": "amorphous SiO₂/largely crystalline HfO₂ with an oxide layer of 50% Dy and 50% Pr", "family": "dipole layers between amorphous silica and largely crystalline hafnia", "design": {"dopant": "Pr", "codopant": "Dy", "share": 50}, "added_cations_1e14_per_cm2": {"Dy": 3.63, "Pr": 3.63}, "method": "Learned potentials made this structure. NEP89 quenched the two films, and PET-MAD relaxed them, and then, with every mass set to 25 u, melted the middle of the stack at 5000 K, held it at 3200 K for 4.5 ps, cooled it to 1400 K in 9 ps and then to 100 K, and relaxed it. r²SCAN in our DFT code at 500 eV (PAW, Γ point, dipole correction) then relaxed it for up to 12 steps, towards 0.12 eV/Å. Atoms tagged 0 stayed where the potentials put them, and those tagged 2 moved as one body. The undoped stacks' and crystalline oxides' values were calculated beforehand in our DFT code, with the same PAW files. A threshold shift is the vacuum step of a blank, which is the same stack with a layer of HfO₂, less this stack's. The learned potential is poor for open 4f shells, so it melted Y in place of Dy, and only the DFT relaxation tells the two apart. There Dy is trivalent, with its 4f electrons held in the core, so their levels are left out of the gap. The learned potential is poor for open 4f shells, so it melted La in place of Pr, and only the DFT relaxation tells the two apart. There Pr is trivalent, with its 4f electrons held in the core, so their levels are left out of the gap.", "check_against_measurements": "This method missed its check: for six elements, differences between mean shifts were 0.32 V off, where 0.25 was allowed and predicting no change gives 0.44. That supports a large change's direction, and not its size. The other quantities are unchecked. Measured with Dy alone, in other stacks: about −0.25 V from a 1 nm cap, of which an unknown share reached the interface (Van Elshocht et al., Journal of Vacuum Science and Technology B 27, 209, 2009). No measured shift was compared for Pr.", "limits": "There is no silicon channel, gate metal or fixed charge, and the layer was put at the interface by hand. The potentials have no explicit long-range electrostatics. PET-MAD's energies favour large dipoles more than r²SCAN's do, so it probably exaggerates differences between layers. The slab's free faces can set its gap. The melt's height is fixed by an assumed volume for each oxide, which the added thickness mostly repeats.", "note": "This is one small glass. Its step scatters from glass to glass by 0.6 to 1.2 V, depending on the layer, so only the mean of many is a prediction. A state's shares are as our DFT code divides it among the atoms, and another division would give other shares.", "caution": "Some of these results are doubtful; see the notes after them.", "zero_of_the_shifts": "The blank only adds HfO₂ to HfO₂, which should shift nothing, yet its vacuum step lies 0.26 ± 0.05 V from that of the stack with no layer, for an unknown cause. So the zero of these shifts is unsure by about that much, and those from the blank were mostly more negative than the measured ones.", "threshold_shift_of_all_cells_V": {"mean": -0.549, "standard_error": 0.068, "cells": 128, "mean_from_the_stack_with_no_layer": -0.284}, "r2SCAN": {"vacuum_step_hafnia_less_silica_eV": -1.104, "slab_gap_eV": 3.903, "highest_filled_state_shares": {"Si": 0.02, "O": 0.95, "Hf": 0.0, "Dy": 0.02, "Pr": 0.0}, "lowest_empty_state_shares": {"Si": 0.0, "O": 0.47, "Hf": 0.31, "Dy": 0.05, "Pr": 0.17}, "threshold_shift_V": -0.59, "largest_force_left_eV_per_angstrom": 0.044, "dopants": {"Dy": {"effective_coordination_number": 5.64, "oxygen_bond_angstrom": 2.28, "share_of_its_oxygens_on_Si": 0.7, "share_of_its_oxygens_on_Hf": 0.55}, "Pr": {"effective_coordination_number": 5.9, "oxygen_bond_angstrom": 2.421, "share_of_its_oxygens_on_Si": 0.42, "share_of_its_oxygens_on_Hf": 0.71}}, "Si_O_Si_bridges": 39, "oxygens_on_one_Si": 19, "O_O_bonds": 0}, "structure_from_the_learned_potentials": {"cell_angstrom": [10.5, 10.5, 29.0], "elements": "Si O O O O O Si O O O O O Si Si O Si O O O Si O O O Si O Si Si Si O O Si Si O Si Si Si O O O Si Si O Si O O Si O O O O O Si O Si O O O O Si O Si O Si O O O O O O O O O O O O O O O Hf Hf O O O O O Hf Hf Hf Hf O O O O O O O Hf O Hf Hf O Hf O Hf Hf O O O O O Hf O O O O O O Hf O O O Hf O O Hf Hf O Hf O O Hf O Hf Hf O Hf O O O O O O Hf Hf O Dy Dy Dy Pr Pr O O O Dy O O O O Pr O O O Pr O", "tags": "11011111001111111000010010000111011000100000100000101010101000101110011111122212122121211121221121222221222111211212211212111112221221221112221111111111111111111111", "positions_angstrom": [[0.514, 2.76, 11.27], [0.68, 7.099, 11.819], [5.498, 1.942, 7.647], [6.327, 7.401, 13.853], [0.328, 9.854, 12.479], [3.665, 7.702, 9.898], [2.512, 6.68, 9.303], [2.102, 2.685, 11.05], [8.62, 5.064, 6.547], [3.021, 6.167, 7.854], [4.594, 3.062, 11.635], [6.806, 1.99, 12.587], [5.256, 7.778, 10.362], [6.092, 3.366, 12.221], [5.872, 6.323, 10.509], [8.813, 3.403, 16.403], [9.306, 7.18, 14.385], [2.45, 4.68, 5.644], [6.457, 4.384, 7.876], [3.416, 8.642, 6.108], [3.221, 0.674, 7.287], [8.105, 5.795, 9.196], [1.993, 8.897, 6.904], [6.089, 3.212, 6.825], [0.126, 2.023, 12.641], [8.752, 9.887, 7.169], [2.376, 6.126, 6.339], [6.188, 8.374, 7.659], [5.011, 3.895, 5.821], [3.86, 1.392, 9.731], [2.207, 5.324, 14.847], [6.193, 8.808, 13.047], [9.232, 0.253, 5.87], [7.355, 5.597, 10.661], [1.204, 5.579, 11.774], [0.744, 7.982, 7.431], [3.233, 3.182, 7.64], [9.786, 8.64, 7.342], [1.166, 7.582, 8.976], [7.53, 5.58, 7.663], [8.826, 3.444, 6.448], [0.48, 1.343, 7.487], [0.002, 1.269, 5.928], [3.533, 9.895, 5.078], [1.13, 5.969, 15.937], [3.462, 3.5, 6.04], [7.404, 2.807, 5.977], [4.726, 8.61, 7.042], [8.807, 0.345, 8.489], [3.287, 2.171, 5.134], [1.418, 0.619, 14.598], [3.953, 1.818, 8.189], [3.36, 0.72, 12.322], [2.821, 0.724, 5.681], [1.826, 5.29, 13.259], [9.991, 2.781, 5.521], [5.922, 4.364, 13.49], [9.069, 2.975, 7.99], [0.203, 0.638, 13.475], [6.768, 6.92, 7.241], [9.789, 1.638, 8.548], [0.836, 6.633, 6.501], [3.52, 1.944, 11.26], [7.237, 9.408, 6.995], [5.138, 8.604, 11.748], [10.288, 1.99, 10.033], [2.268, 5.616, 10.487], [3.229, 7.18, 5.427], [1.272, 0.677, 5.167], [0.178, 4.355, 11.414], [2.352, 3.838, 15.517], [6.103, 8.596, 9.254], [8.87, 5.479, 20.287], [8.435, 3.718, 18.16], [8.584, 8.989, 16.491], [10.062, 5.375, 23.873], [2.005, 5.381, 23.912], [7.573, 3.633, 22.104], [3.529, 0.178, 14.55], [0.857, 0.126, 23.493], [0.81, 2.692, 18.917], [10.099, 3.625, 21.916], [2.006, 8.875, 23.912], [3.466, 1.909, 20.302], [4.807, 5.387, 23.854], [7.998, 9.051, 18.422], [3.437, 8.88, 22.378], [9.846, 3.759, 19.782], [9.96, 7.222, 16.211], [4.101, 8.848, 20.236], [4.808, 1.886, 23.856], [10.392, 2.968, 16.44], [10.099, 7.127, 21.916], [4.848, 7.132, 21.895], [3.56, 9.624, 16.291], [5.951, 1.908, 20.091], [8.69, 5.383, 22.4], [0.562, 5.323, 18.844], [8.69, 1.883, 22.4], [0.857, 7.128, 23.494], [7.575, 7.135, 22.104], [6.098, 0.135, 23.488], [4.807, 8.884, 23.852], [2.453, 8.814, 17.822], [0.859, 3.627, 23.495], [2.319, 0.127, 22.094], [4.847, 3.63, 21.899], [8.137, 1.725, 16.663], [1.135, 8.461, 19.422], [6.013, 5.197, 19.362], [6.1, 3.634, 23.487], [8.811, 2.066, 20.239], [6.515, 7.555, 18.566], [7.247, 5.385, 23.917], [5.861, 2.977, 17.881], [2.322, 3.63, 22.097], [10.062, 8.883, 23.872], [7.424, 5.719, 17.993], [7.922, 3.444, 15.018], [2.009, 1.876, 23.912], [9.064, 7.126, 18.137], [6.1, 7.135, 23.484], [3.732, 7.284, 17.973], [2.825, 0.056, 18.699], [4.79, 6.935, 19.679], [10.254, 7.088, 19.826], [3.654, 5.374, 20.284], [3.438, 1.88, 22.38], [7.25, 1.886, 23.922], [7.571, 0.136, 22.106], [4.678, 3.57, 19.574], [7.247, 8.886, 23.918], [3.438, 5.382, 22.38], [4.635, 0.291, 19.775], [2.319, 7.13, 22.093], [8.689, 8.886, 22.398], [8.898, 8.638, 20.238], [8.915, 5.272, 16.358], [3.669, 5.959, 15.056], [4.846, 0.133, 21.899], [10.067, 1.877, 23.868], [10.098, 0.123, 21.913], [1.444, 4.045, 17.432], [7.38, 1.79, 18.654], [3.322, 3.794, 18.016], [7.104, 1.188, 14.449], [7.61, 5.557, 14.255], [10.014, 0.325, 16.363], [4.8, 3.78, 15.872], [0.719, 0.465, 19.846], [9.289, 0.186, 18.474], [8.168, 6.28, 11.877], [6.994, 4.071, 11.031], [9.31, 8.12, 12.468], [3.192, 8.8, 13.801], [4.828, 1.653, 15.042], [6.42, 10.394, 18.597], [6.337, 5.774, 16.336], [2.437, 8.972, 11.853], [0.762, 8.784, 16.682], [7.57, 9.379, 12.501], [5.584, 9.852, 14.157], [4.913, 7.719, 15.712], [9.317, 0.513, 14.328]]}, "structure_after_r2SCAN": {"cell_angstrom": [10.5, 10.5, 29.0], "elements": "Si O O O O O Si O O O O O Si Si O Si O O O Si O O O Si O Si Si Si O O Si Si O Si Si Si O O O Si Si O Si O O Si O O O O O Si O Si O O O O Si O Si O Si O O O O O O O O O O O O O O O Hf Hf O O O O O Hf Hf Hf Hf O O O O O O O Hf O Hf Hf O Hf O Hf Hf O O O O O Hf O O O O O O Hf O O O Hf O O Hf Hf O Hf O O Hf O Hf Hf O Hf O O O O O O Hf Hf O Dy Dy Dy Pr Pr O O O Dy O O O O Pr O O O Pr O", "tags": "11011111001111111000010010000111011000100000100000101010101000101110011111122212122121211121221121222221222111211212211212111112221221221112221111111111111111111111", "positions_angstrom": [[0.495, 2.839, 11.192], [0.675, 7.177, 11.685], [5.498, 1.942, 7.647], [6.274, 7.486, 13.729], [0.34, 9.978, 12.302], [3.631, 7.748, 9.872], [2.505, 6.698, 9.282], [2.079, 2.758, 10.954], [8.62, 5.064, 6.547], [3.021, 6.167, 7.854], [4.553, 3.112, 11.548], [6.766, 2.057, 12.497], [5.222, 7.828, 10.334], [6.05, 3.428, 12.131], [5.853, 6.381, 10.482], [8.727, 3.486, 16.211], [9.296, 7.294, 14.208], [2.45, 4.68, 5.644], [6.457, 4.384, 7.876], [3.416, 8.642, 6.108], [3.221, 0.674, 7.287], [8.113, 5.831, 9.175], [1.993, 8.897, 6.904], [6.089, 3.212, 6.825], [0.144, 2.168, 12.604], [8.752, 9.887, 7.169], [2.376, 6.126, 6.339], [6.188, 8.374, 7.659], [5.011, 3.895, 5.821], [3.841, 1.372, 9.717], [2.111, 5.297, 14.663], [6.16, 8.898, 12.952], [9.232, 0.253, 5.87], [7.34, 5.653, 10.622], [1.12, 5.63, 11.635], [0.744, 7.982, 7.431], [3.233, 3.182, 7.64], [9.786, 8.64, 7.342], [1.156, 7.589, 8.969], [7.53, 5.58, 7.663], [8.826, 3.444, 6.448], [0.48, 1.343, 7.487], [0.002, 1.269, 5.928], [3.533, 9.895, 5.078], [1.06, 5.953, 15.769], [3.462, 3.5, 6.04], [7.404, 2.807, 5.977], [4.726, 8.61, 7.042], [8.807, 0.345, 8.489], [3.287, 2.171, 5.134], [1.366, 0.661, 14.502], [3.953, 1.818, 8.189], [3.288, 0.771, 12.264], [2.821, 0.724, 5.681], [1.643, 5.25, 13.118], [9.991, 2.781, 5.521], [5.852, 4.464, 13.359], [9.069, 2.975, 7.99], [0.19, 0.729, 13.344], [6.768, 6.92, 7.241], [9.789, 1.638, 8.548], [0.836, 6.633, 6.501], [3.477, 1.992, 11.205], [7.237, 9.408, 6.995], [5.068, 8.696, 11.685], [10.282, 1.958, 10.03], [2.272, 5.618, 10.44], [3.229, 7.18, 5.427], [1.272, 0.677, 5.167], [0.096, 4.424, 11.197], [2.292, 3.818, 15.319], [6.082, 8.641, 9.24], [8.753, 5.618, 20.021], [8.349, 3.826, 17.922], [8.561, 9.122, 16.263], [9.936, 5.519, 23.606], [1.879, 5.525, 23.645], [7.447, 3.777, 21.837], [3.496, 0.265, 14.462], [0.731, 0.269, 23.226], [0.713, 2.82, 18.698], [9.974, 3.768, 21.648], [1.88, 9.018, 23.645], [3.363, 2.066, 20.046], [4.681, 5.531, 23.587], [7.902, 9.179, 18.164], [3.312, 9.024, 22.111], [9.748, 3.902, 19.53], [9.941, 7.3, 16.023], [3.955, 8.984, 19.921], [4.682, 2.03, 23.589], [10.306, 3.069, 16.214], [9.973, 7.271, 21.649], [4.722, 7.276, 21.628], [3.559, 9.732, 16.199], [5.849, 2.036, 19.86], [8.564, 5.526, 22.133], [0.455, 5.459, 18.6], [8.564, 2.027, 22.133], [0.732, 7.271, 23.228], [7.449, 7.278, 21.838], [5.972, 0.279, 23.22], [4.681, 9.028, 23.585], [2.402, 8.925, 17.692], [0.733, 3.77, 23.228], [2.193, 0.271, 21.827], [4.721, 3.774, 21.632], [8.089, 1.782, 16.471], [1.007, 8.634, 19.234], [5.929, 5.337, 19.145], [5.974, 3.778, 23.22], [8.706, 2.208, 19.99], [6.411, 7.686, 18.291], [7.121, 5.528, 23.65], [5.802, 3.126, 17.66], [2.196, 3.774, 21.83], [9.936, 9.027, 23.605], [7.33, 5.85, 17.763], [7.766, 3.535, 14.886], [1.883, 2.02, 23.645], [8.965, 7.258, 17.895], [5.974, 7.278, 23.217], [3.627, 7.343, 17.736], [2.682, 0.241, 18.464], [4.707, 7.059, 19.424], [10.138, 7.231, 19.584], [3.554, 5.512, 20.026], [3.313, 2.023, 22.113], [7.124, 2.03, 23.655], [7.446, 0.28, 21.839], [4.586, 3.716, 19.329], [7.121, 9.03, 23.651], [3.312, 5.526, 22.113], [4.519, 0.444, 19.505], [2.193, 7.274, 21.826], [8.564, 9.029, 22.131], [8.749, 8.745, 19.99], [8.836, 5.387, 16.143], [3.564, 5.953, 14.801], [4.72, 0.277, 21.632], [9.941, 2.02, 23.601], [9.972, 0.267, 21.646], [1.369, 4.135, 17.216], [7.284, 1.91, 18.44], [3.256, 3.936, 17.78], [7.057, 1.237, 14.353], [7.549, 5.672, 14.12], [9.986, 0.398, 16.183], [4.747, 3.887, 15.656], [0.617, 0.614, 19.616], [9.229, 0.275, 18.275], [8.158, 6.352, 11.818], [6.97, 4.126, 10.952], [9.296, 8.242, 12.324], [3.153, 8.841, 13.763], [4.791, 1.733, 14.89], [6.327, 10.524, 18.366], [6.233, 5.877, 16.12], [2.428, 9.024, 11.768], [0.762, 8.823, 16.491], [7.523, 9.453, 12.372], [5.538, 9.926, 14.06], [4.72, 7.762, 15.483], [9.281, 0.572, 14.145]]}, "notes_on_the_results": {"known_limit": "Where our DFT code holds a lanthanide's 4f shell in the core, it uses pslibrary's PAW files with an added f projector. That projector was set by agreement with VASP, so a repeat in VASP isn't wholly independent. "}, "run_times": ["melt and quench of 2 cells with the learned potential PET-MAD, 64 runs (164 atoms): 3,172 to 6,674 s each on 4 vCPUs (AMD EPYC, Intel Xeon).", "r²SCAN relaxation in our DFT code, 128 runs (164 atoms): 151 to 1,107 s each on 16 vCPUs (AMD EPYC, Intel Xeon).", "HSE06 single point in our DFT code, 4 runs (164 atoms): 592 to 872 s each on 16 vCPUs (AMD EPYC, Intel Xeon)."]}